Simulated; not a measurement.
{"formula": "PdTeCl2", "space_group": "P-1", "property": "band gap", "method": {"name": "HSE06, without phonons or spin–orbit coupling, but for the values that name the coupling", "program": "dft", "known_error": "We have no test on such crystals, and in our tests on nine compounds of Pd, Pt or Ir without moments, none an oxide, fluoride or chloride, HSE06 missed the measured gap by 0.3 eV on average, either way."}, "notes": ["HSE06's band edges were sought on its k-mesh, at points where the ground state's bands lie at or near their edges, and where its own levels pointed to a narrower gap. So a place that symmetry doesn't fix is usually taken from those bands, and is only rough.", "The change that spin–orbit coupling makes to the gap is from HSE06 made self-consistent with it.", "Coordinates of k are in the reciprocal axes of the conventional cell."], "caution": "The crystal's structure or ground state is in some doubt; see the notes after the results.", "structure": {"cell": {"a": 3.99, "b": 6.665, "c": 7.781, "alpha": 70.73, "beta": 84.05, "gamma": 85.05}, "sites": [["Pd", "2i", 0.23, 0.2607, 0.4913], ["Te", "2i", 0.3202, 0.9922, 0.3168], ["Cl", "2i", 0.1799, 0.482, 0.69], ["Cl", "2i", 0.3085, 0.7907, 0.9375]], "relaxed_in": "r²SCAN+rVV10", "starting_structure": "a calculated one, made by putting other elements into a structure from the Materials Project or the Crystallography Open Database and relaxing it with the learned potential PET-OMat"}, "values": {"band_gap_eV": 1.74, "gap_type": "indirect", "valence_top_at": "Γ", "conduction_bottom_at": "near k = (0.19, −0.27, 0.22)", "least_direct_gap_eV": 1.84, "least_direct_gap_at": "near k = (0.18, −0.27, 0.18)", "band_gap_with_spin_orbit_eV": 1.72, "least_direct_gap_with_spin_orbit_eV": 1.81}, "ground_state": {"method": "r²SCAN+rVV10", "program": "dft", "energy_above_hull_meV_per_atom": 4, "band_gap_eV": 1.17, "band_gap_with_spin_orbit_eV": 1.15, "magnetic_order": "none"}, "notes_on_the_results": {"notes": ["The remaining notes are on the crystal's structure and ground state.", "Learned potentials relaxed some other structures of this formula and put them higher, and DFT didn't calculate them, so one may still be lower."]}, "run_times": {"this_property": ["HSE06 single point with band energies, 2 runs (8 atoms): 15 s (30 k-points, bands at 3 k-points) and 19 s (84 k-points, bands at 11 k-points) on 16 vCPUs.", "HSE06+SOC single point with band energies (8 atoms, 30 k-points, bands at 3 k-points): 94 s on 16 vCPUs (Intel Xeon 6975P-C).", "Together these used 34 vCPU-minutes."]}}